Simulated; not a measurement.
{"material": "amorphous Zr₇₁Ta₂₉ oxide", "family": "optical oxide films and glasses", "design": {"base": "Zr", "second": "Ta", "second_percent": 29, "third": null, "third_percent": 0, "fourth": null, "fourth_percent": 0}, "nominal_atomic_percent": {"O": 68.2, "Ta": 9.22, "Zr": 22.58}, "method": "One cell of this glass, which learned potentials quenched from the melt and DFT then relaxed. One cell's values scatter about the glass's. Springs kept the hot anions from pairing. So fast a quench leaves more disorder than a real glass has, and the composition may really crystallise or unmix. VASP then calculated the cells in r²SCAN+rVV10 at one k-point, without spin. A cell counts as relaxed if no force is over 0.15 eV/Å. A learned potential proposes how the ions follow a strain or a field, and directions in which it slides are pinned. That can leave one cell's modulus a fifth too high. The moduli are Voigt's averages, an upper bound. Neighbours are counted within 1.32 times the cation's usual distance to its three nearest anions, and their means are over the cations. The mean bond length averages each kind of bond's median. The formation energy is from the elements' crystals and molecules, whose runs had their own cutoff and k-meshes, with no correction. The electrons' responses are plain r²SCAN's. The spectrum is of independent electrons on a finer mesh, with the empty bands raised by HSE06's shift. Tauc's line is fitted where α is 30,000 to 200,000 per cm, and no gap is given where it ends well below the cells' lowest transitions. The index is at 633 nm, from ε∞ in a finite field, with that spectrum's dispersion.", "check_against_measurements": {"summary": "Against measurements on dense films and bulk glasses of oxides and oxynitrides, this method's mean error, and its root-mean-square error in a change, were: density 1% low and 5% (45 cases); Young's modulus 18% low and 21% (29 cases); index 1% high and 3% (34 cases); dielectric constant κ 3% low and 37% (76 cases); Tauc gap 13% low and 23% (31 cases, and 1 with no value). Over amorphous materials of all sorts, they were 1% high and 2% for 50 bond lengths, and 1% high and 13% for 53 coordination numbers. No formation energy or thermal conductivity was compared.", "properties": {"density": {"bar": "met", "least_change_taken_as_resolved": "12%"}, "Young's modulus": {"bar": "missed, with an error in a change of 21% (23% among films), against a bar of 11% and 64% for predicting no change", "least_change_taken_as_resolved": "26%"}, "refractive index": {"bar": "missed, with an error in a change of 4.1% among films, against a bar of 3.5% and 19% for predicting no change", "least_change_taken_as_resolved": "7%"}, "dielectric constant κ": {"bar": "missed, with an error in a change of 37% (45% among films), against a bar of 15% and 90% for predicting no change", "least_change_taken_as_resolved": "57%"}, "Tauc gap": {"bar": "missed, with an error in a change of 23%, against a bar of 9% and 39% for predicting no change", "least_change_taken_as_resolved": "26%"}, "mean bond length": {"bar": "missed, with an error in a change of 2.7% among films, against a bar of 2% and 22% for predicting no change", "least_change_taken_as_resolved": "4%"}, "mean coordination number": {"bar": "missed, with an error in a change of 13% (15% among films), against a bar of 10% and 69% for predicting no change", "least_change_taken_as_resolved": "17%"}}}, "known_limit": "In the comparison with measurements, five of nine films with much La or Zr had a calculated κ of 1.6 to 1.8 times the measured one, though two of LaLuO₃ had a third too little. So a rise in κ that comes from adding either may not be real.", "atoms_in_the_cell": {"O": 69, "Ta": 10, "Zr": 22}, "density_g_per_cm3": 6.189, "youngs_modulus_gpa": 125.978, "mean_coordination": 6.312, "mean_bond_length_angstrom": 2.096, "formation_energy_ev_per_atom": -3.435, "static_dielectric_constant": 19.068, "refractive_index": 2.138, "tauc_gap_ev": 4.863, "bulk_modulus_gpa": 109.375, "shear_modulus_gpa": 48.155, "electronic_dielectric_constant": 4.405, "hse06_gap_between_levels_at_gamma_ev": 4.728, "failures": [], "structure_from_the_learned_potential": {"cubic_cell_side_angstrom": 10.985, "positions_angstrom": {"O": [[1.105, 4.708, 9.563], [7.72, 2.285, 6.954], [0.136, 1.291, 4.96], [9.872, 10.711, 2.404], [4.13, 5.24, 6.007], [2.709, 8.071, 3.218], [7.555, 1.79, 1.219], [9.408, 3.52, 5.028], [3.363, 6.09, 0.847], [7.838, 3.523, 2.923], [3.538, 2.885, 8.901], [6.773, 7.284, 6.667], [5.166, 8.662, 9.746], [9.54, 2.079, 10.49], [6.541, 10.001, 1.229], [7.046, 0.872, 9.292], [4.896, 9.9, 5.781], [8.703, 10.099, 6.162], [4.904, 5.247, 3.469], [0.517, 7.522, 1.671], [3.79, 6.058, 9.177], [1.034, 0.944, 10.039], [1.131, 5.026, 6.806], [5.025, 7.77, 4.085], [10.501, 8.728, 3.638], [5.042, 0.855, 7.587], [1.479, 3.515, 4.431], [5.114, 7.694, 1.493], [3.348, 2.858, 2.734], [3.486, 10.658, 9.405], [8.35, 4.184, 10.508], [10.546, 5.739, 4.191], [1.358, 7.095, 8.467], [6.366, 3.391, 8.844], [0.205, 9.756, 0.337], [7.227, 4.711, 5.256], [3.856, 7.885, 7.01], [8.456, 1.15, 3.746], [6.572, 9.706, 7.933], [10.39, 6.653, 10.261], [2.52, 8.276, 10.674], [0.683, 9.789, 8.932], [7.443, 6.794, 3.784], [2.721, 10.95, 1.091], [5.405, 2.77, 4.683], [3.205, 1.928, 5.595], [10.072, 7.548, 7.165], [8.786, 9.883, 8.748], [8.941, 5.258, 1.63], [2.369, 5.525, 3.334], [4.913, 0.701, 2.82], [10.012, 3.838, 7.845], [9.426, 1.118, 8.084], [0.871, 5.089, 1.193], [1.206, 1.959, 7.298], [10.486, 2.848, 1.987], [7.682, 9.775, 3.523], [4.952, 1.663, 0.013], [2.302, 2.675, 0.556], [8.562, 6.03, 8.611], [8.528, 7.915, 1.445], [6.735, 0.662, 5.551], [0.344, 10.068, 5.824], [8.743, 10.461, 0.302], [2.515, 10.101, 6.948], [1.697, 7.601, 5.642], [7.725, 8.009, 9.901], [2.79, 10.73, 4.469], [6.236, 6.049, 10.742]], "Ta": [[2.038, 10.098, 10.442], [8.838, 3.274, 1.21], [1.693, 0.649, 5.935], [3.884, 6.615, 2.662], [3.807, 1.443, 1.465], [7.716, 0.289, 7.293], [5.223, 2.011, 9.076], [7.952, 0.172, 2.05], [10.18, 8.884, 1.669], [4.697, 6.996, 10.559]], "Zr": [[6.742, 8.3, 2.667], [1.356, 6.44, 10.843], [0.139, 3.359, 5.959], [1.703, 2.767, 9.528], [4.504, 9.724, 7.861], [7.465, 2.588, 4.914], [0.742, 8.731, 7.283], [7.05, 9.866, 10.143], [3.341, 8.85, 5.072], [0.862, 7.078, 3.76], [1.362, 3.614, 2.254], [9.79, 10.614, 4.537], [10.097, 0.185, 9.813], [10.614, 5.747, 8.297], [3.587, 3.8, 4.571], [8.368, 6.235, 10.767], [8.69, 5.171, 3.754], [5.951, 6.192, 5.296], [8.477, 2.906, 8.825], [8.17, 7.953, 7.865], [4.793, 0.77, 4.889], [2.856, 6.142, 7.395]]}}, "structure_relaxed_by_dft": {"cubic_cell_side_angstrom": 10.97, "positions_angstrom": {"O": [[1.105, 4.714, 9.511], [7.682, 2.284, 6.946], [0.099, 1.301, 5.041], [9.919, 10.705, 2.403], [4.109, 5.228, 6.02], [2.694, 8.07, 3.226], [7.57, 1.772, 1.198], [9.371, 3.525, 5.023], [3.342, 6.097, 0.848], [7.812, 3.51, 2.902], [3.541, 2.854, 8.874], [6.748, 7.285, 6.657], [5.159, 8.652, 9.746], [9.551, 2.071, 10.472], [6.547, 9.991, 1.27], [7.043, 0.857, 9.301], [4.903, 9.876, 5.768], [8.691, 10.055, 6.19], [4.877, 5.251, 3.491], [0.519, 7.51, 1.664], [3.731, 6.063, 9.169], [1.041, 0.95, 10.058], [1.101, 5.042, 6.784], [5.005, 7.775, 4.073], [10.457, 8.68, 3.62], [5.143, 0.837, 7.549], [1.479, 3.503, 4.436], [5.147, 7.638, 1.486], [3.343, 2.853, 2.757], [3.498, 10.678, 9.366], [8.377, 4.186, 10.474], [10.539, 5.7, 4.164], [1.33, 7.115, 8.461], [6.357, 3.387, 8.87], [0.218, 9.731, 0.312], [7.202, 4.699, 5.245], [3.847, 7.883, 7.003], [8.489, 1.15, 3.735], [6.571, 9.67, 7.941], [10.359, 6.659, 10.237], [2.531, 8.29, 10.636], [0.691, 9.818, 8.891], [7.413, 6.778, 3.788], [2.746, 10.93, 1.092], [5.394, 2.769, 4.7], [3.205, 1.938, 5.639], [10.041, 7.543, 7.134], [8.766, 9.872, 8.759], [8.921, 5.251, 1.623], [2.336, 5.52, 3.287], [4.931, 0.718, 2.835], [9.978, 3.836, 7.823], [9.401, 1.109, 8.059], [0.851, 5.061, 1.129], [1.218, 1.977, 7.335], [10.473, 2.848, 2.003], [7.779, 9.735, 3.524], [4.962, 1.648, 0.022], [2.335, 2.683, 0.553], [8.532, 6.037, 8.586], [8.507, 7.873, 1.448], [6.754, 0.64, 5.5], [0.385, 10.027, 5.75], [8.758, 10.394, 0.327], [2.515, 10.099, 6.932], [1.697, 7.567, 5.654], [7.71, 8.009, 9.898], [2.788, 10.753, 4.467], [6.221, 6.012, 10.669]], "Ta": [[2.048, 10.116, 10.425], [8.843, 3.273, 1.191], [1.69, 0.666, 5.952], [3.868, 6.623, 2.663], [3.811, 1.455, 1.474], [7.669, 0.29, 7.281], [5.222, 1.993, 9.073], [7.988, 0.175, 2.056], [10.147, 8.87, 1.646], [4.679, 6.976, 10.54]], "Zr": [[6.725, 8.303, 2.698], [1.347, 6.454, 10.805], [0.115, 3.365, 5.953], [1.692, 2.772, 9.5], [4.506, 9.686, 7.848], [7.46, 2.581, 4.894], [0.712, 8.723, 7.261], [7.023, 9.847, 10.155], [3.324, 8.865, 5.071], [0.85, 7.067, 3.752], [1.368, 3.63, 2.249], [9.76, 10.559, 4.536], [10.086, 0.167, 9.8], [10.575, 5.752, 8.282], [3.576, 3.795, 4.585], [8.343, 6.235, 10.753], [8.665, 5.158, 3.74], [5.928, 6.179, 5.297], [8.457, 2.894, 8.805], [8.143, 7.964, 7.847], [4.79, 0.782, 4.9], [2.815, 6.137, 7.37]]}}, "run_times": ["melt and quench on the learned potential PET-MAD-S 1.6 (with VASP's single points, to correct its pressure), 6 runs (97 to 104 atoms): 4,891 to 10,771 s each on 4 vCPUs (AMD EPYC).", "r²SCAN+rVV10 relaxation in VASP, 6 runs (97 to 104 atoms): 375 to 1,068 s each on 16 vCPUs (AMD EPYC, Intel Xeon).", "r²SCAN response to a field in VASP, 4 runs (97 to 104 atoms): 1,674 to 2,140 s each on 16 vCPUs (AMD EPYC).", "r²SCAN+rVV10 force constants in VASP, 4 runs (97 to 104 atoms): 535 to 823 s each on 16 vCPUs (AMD EPYC, Intel Xeon).", "r²SCAN+rVV10 elastic constants in VASP, 6 runs (97 to 104 atoms): 705 to 1,504 s each on 16 vCPUs (AMD EPYC).", "HSE06 levels in VASP, 4 runs (97 to 104 atoms): 216 to 280 s each on 16 vCPUs (AMD EPYC, Intel Xeon).", "r²SCAN optical spectrum in VASP, 4 runs (97 to 104 atoms): 777 to 1,020 s each on 16 vCPUs (AMD EPYC)."]}